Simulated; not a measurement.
{"series": "Knocking Hf, kicked with any ligands of its own, off a rearranged form of fluorinated monoclinic HfO₂(-111), with F, along the normal, after a modification (O replaced by 2 F)", "what_changes": "the coverage, and with it the site", "about": "These values are gathered from the members' own records, and the series may have further members that aren't given here. A pair of members is compared in the methods that have both. The methods disagree on it if two put it in opposite orders, each by more than any stated margin, and it's otherwise too close to tell if one is within that margin. Signs are counted likewise. A percentage is null where the mean size is within the margin. Agreement between methods doesn't show that they're right.", "quantities": [{"quantity": "the least kick that takes it off, in eV", "methods_and_checks": ["Molecular dynamics in r²SCAN in VASP, on few k-points, with each threshold found to within 3%. Where surfaces are compared, each has one site, chosen for its few bonds to the host, and beside a foreign atom if any is. It needn't be the easiest site. A group's atoms all get the same velocity, and the threshold for a recoil of just one of them could be quite different. A sample was searched again in other functionals. Three thresholds in r²SCAN were checked against electron-beam damage. A threshold's largest part is the energy to free an atom, which was checked by 24 elements' cohesive energies, without zero-point or spin–orbit terms. In r²SCAN those are a mean of 0.36 eV (6%) off, and the differences between elements 0.51 eV (25%), of which 94% have the right sign. The three thresholds meet the marks that were set beforehand, and those differences miss theirs, of 20%. Neither check has a surface of this sort, so it's unchecked."], "members": [{"member": "1 in the cell, or 0.8 per nm²: HfF₃ from atom 94, with 3 bonds to F", "note": "Its own record lists doubts.", "r²SCAN": 9.31}, {"member": "6 in the cell, or 4.6 per nm²: HfF from atom 98, with 6 bonds to F", "note": "HfF₄ leaves. Its own record lists doubts.", "r²SCAN": 12.3}]}, {"quantity": "the frozen removal energy, in eV", "methods_and_checks": ["In VASP, on few k-points. The energy to take the kicked atoms far away with every atom frozen, theirs and the slab's, as single points on the r²SCAN structure. The slab and the free atoms are each neutral, and each the lowest that a few starting spins led to. The other methods start from r²SCAN's electronic states, and only rVV10 has long-range dispersion. Nothing relaxes, so it's more than a desorption energy. It can't be measured."], "members": [{"member": "1 in the cell, or 0.8 per nm²: HfF₃ from atom 94, with 3 bonds to F", "note": "Its own record lists doubts.", "r²SCAN": 9.14, "r²SCAN+rVV10": 9.38, "PBEsol": 8.61, "RPBE": 7.72, "HSE06": 9.51}, {"member": "6 in the cell, or 4.6 per nm²: HfF from atom 98, with 6 bonds to F", "note": "Its own record lists doubts.", "r²SCAN": 23.38, "r²SCAN+rVV10": 23.68, "PBEsol": 22.49, "RPBE": 20.45, "HSE06": 23.78}], "agreement": {"margin": 0.1, "all methods": {"on_each_member's_sign": {"agree": 2, "disagree": 0}, "on_each_pair's_order": {"agree": 1, "disagree": 0}}, "r²SCAN+rVV10 against r²SCAN": {"on_each_member's_sign": {"agree": 2, "disagree": 0}, "on_each_pair's_order": {"agree": 1, "disagree": 0}, "mean_difference": 0.27, "mean_absolute_difference_as_percent_of_the_mean_size": 1.7, "mean_absolute_difference_in_changes_between_members_as_percent_of_their_mean_size": 0.4}, "PBEsol against r²SCAN": {"on_each_member's_sign": {"agree": 2, "disagree": 0}, "on_each_pair's_order": {"agree": 1, "disagree": 0}, "mean_difference": -0.71, "mean_absolute_difference_as_percent_of_the_mean_size": 4.4, "mean_absolute_difference_in_changes_between_members_as_percent_of_their_mean_size": 2.5}, "RPBE against r²SCAN": {"on_each_member's_sign": {"agree": 2, "disagree": 0}, "on_each_pair's_order": {"agree": 1, "disagree": 0}, "mean_difference": -2.18, "mean_absolute_difference_as_percent_of_the_mean_size": 13.4, "mean_absolute_difference_in_changes_between_members_as_percent_of_their_mean_size": 10.6}, "HSE06 against r²SCAN": {"on_each_member's_sign": {"agree": 2, "disagree": 0}, "on_each_pair's_order": {"agree": 1, "disagree": 0}, "mean_difference": 0.385, "mean_absolute_difference_as_percent_of_the_mean_size": 2.4, "mean_absolute_difference_in_changes_between_members_as_percent_of_their_mean_size": 0.2}}}]}